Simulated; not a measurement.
{"formula": "Sb2Se3", "space_group": "Pnma", "property": "the optical frequencies, with the atoms that move in each", "method": {"name": "lattice dynamics at Γ, starting from the crystal as relaxed in r²SCAN-L", "program": "VASP 6.6.1", "run_in": "r²SCAN-L", "as_run": ["VASP calculated the vibrations at Γ from displacements in r²SCAN-L, for the relaxed crystal."], "in_general": "The harmonic frequencies at the zone centre of the primitive cell are calculated in the ground state's own method and magnetic order, for a metal or an insulator. They leave out the longitudinal shift, anharmonicity and the rest of the zone, so they can't show that a crystal is stable. Against 15 or more crystals' measurements, r²SCAN's and HSE06's highest frequency was typically 2 or 3% off, more if soft. Our DFT code gives the force constants, or VASP the forces on displaced atoms, from which our own scripts take them. The scripts impose the crystal's symmetry and the acoustic sum rule, and find the modes."}, "notes": ["VASP calculated the vibrations at Γ from displacements in r²SCAN-L, for the relaxed crystal."], "caution": "Some of these results are doubtful; see the notes after them.", "structure": {"cell": {"a": 12.449, "b": 4.007, "c": 11.839}, "sites": [["Sb", "4c", 0.0378, 0.25, 0.1708], ["Sb", "4c", 0.3604, 0.25, 0.9634], ["Se", "4c", 0.0506, 0.25, 0.6262], ["Se", "4c", 0.2056, 0.25, 0.3097], ["Se", "4c", 0.3713, 0.25, 0.5546]], "relaxed_in": "r²SCAN-L", "starting_structure": "a measured one from the Crystallography Open Database"}, "values": {"lowest_optical_vibration_at_Γ_in_cm⁻¹": 14, "highest_vibration_at_Γ_without_the_longitudinal_shift_in_cm⁻¹": 228}, "notes_on_the_results": {"notes": ["Optical vibrations at Γ in cm⁻¹, each with the element that has the largest share of its kinetic energy: 14 (58% Sb), 24 (54% Se), 29 (53% Sb), 35 (67% Sb), 37 (93% Sb), 38 (93% Sb), 39 (71% Sb), 41 (82% Sb), 43 (80% Sb), 44 (57% Se), 48 (70% Sb), 48 (71% Sb), 50 (51% Sb), 56 (62% Sb), 58 (64% Sb), 64 (55% Sb), 65 (57% Sb), 75 (63% Se), 77 (68% Se), 81 (53% Se), 83 (63% Se), 83 (71% Se), 86 (71% Se), 86 (64% Se), 88 (60% Sb), 93 (57% Se), 96 (57% Se), 103 (99% Se), 106 (99% Se), 109 (96% Se), 110 (95% Se), 118 (99% Se), 119 (99% Se), 122 (90% Se), 123 (91% Se), 128 (91% Se), 129 (91% Se), 146 (70% Se), 146 (71% Se), 149 (73% Se), 149 (74% Se), 157 (77% Se), 158 (77% Se), 166 (69% Se), 166 (68% Se), 183 (52% Se), 184 (53% Se), 189 (70% Se), 192 (71% Se), 196 (66% Se), 203 (64% Se), 205 (59% Se), 208 (63% Se), 211 (59% Se), 211 (58% Se), 224 (56% Se), 228 (58% Se). In a polar crystal these are the transverse frequencies.", "The lowest frequency is too near zero to tell whether the crystal would distort, since for such a vibration a real one under 20 cm⁻¹ can't be told from an imaginary one.", "Each element's frequency in cm⁻¹, if one of its atoms moved in every primitive cell, all in step, with the other atoms held, as a root mean square over sites and directions: Sb 113 and Se 132. The root mean square of all the frequencies at Γ, with the three acoustic ones as zero, is 125 cm⁻¹."], "on_the_method": {"caveats": ["The lowest frequency is too near zero to tell whether the crystal would distort, since for such a vibration a real one under 20 cm⁻¹ can't be told from an imaginary one."]}}, "run_times": {"this_calculation": ["VASP, r²SCAN-L forces in one displaced cell for Γ phonons, 30 runs (20 atoms): from 8.4 min (40 k-points) to 74 min (162 k-points) on 16 vCPUs, summing to 12 h.", "VASP, r²SCAN-L forces in one displaced cell for Γ phonons, with its SCF unconverged (20 atoms, 162 k-points): 2.5 h on 16 vCPUs (AMD EPYC).", "Together these used 234 vCPU-hours."]}}